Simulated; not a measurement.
{"subject": "Diffusion of one C adatom on Fe(100)", "series": ["Adatoms on Fe(100), in which the adatom changes", "C adatoms on metals' bcc (100) faces, in which the substrate's metal changes"], "method": {"RPBE": "Plane-wave PAW in the DFT code, with a cutoff of 420 eV (the middle of a smooth one), 3 × 3 k-points centred on Γ, Gaussian smearing of 0.15 eV extrapolated to zero, and a dipole correction. Spin is collinear, with a free moment. Each site and saddle is converged to 0.03 eV/Å on DFT's own forces, and each saddle's DFT curvature along its path is negative or nearly zero, unless a doubt says otherwise. Forces had an SCF tolerance of 1e-6 eV an atom, which is looser than the default. Each energy had the default, and the program's search for lower electronic states. In a magnetic slab that search keeps the order of the slab's moments.", "r²SCAN+rVV10": "Converged in the same way at its own lattice constant (-0.2%), with a cutoff of 510 eV. RPBE's points didn't give its barriers, so it had a search of its own, from those paths.", "search": "The learned potential PET-OMat-S v1.0.0, corrected to this case's 14 RPBE points, proposed the structures. From 5 unlike places it found 1 site and traced 1 path between sites. Exchange with the surface's atoms isn't covered. Every energy here is DFT's, but which sites a saddle joins, and the stability of each point in other directions, rest on that corrected potential.", "left_out": "The energies have no zero-point or thermal part, and no spin–orbit coupling. The cell is neutral, and the surface has no defects but those named."}, "known_errors": ["Against 87 measured barriers on flat faces, mostly of metals, r²SCAN+rVV10's median error is 26% (0.08 eV), more often too high than too low, which misses our mark of 20%. Between cases that share an adatom or a substrate and differ by over 0.1 eV, it has the right order in 169 of 186 pairs, with a mean error of 47% of the mean difference. The measurements have errors too, and those of different laboratories sometimes differ severalfold. On the 67 that all three have, the median errors are 25% in r²SCAN+rVV10, 26% in PBEsol and 19% in RPBE.", "Against 26 measured adsorption energies of metal atoms, nearly all on metals, r²SCAN+rVV10's median error is 26% (0.53 eV; always guessing the measured median gives 15%), and it binds too strongly in 21. That misses our mark of 10%.", "A harder search from other starts, begun on another potential, was made for 24 random cases of this sort. It changed none of 31 barriers by over 0.03 eV, and 2 more had a value in only one of the searches. Rearranged structures are only met by chance, and it met one over 0.1 eV below the usual search's lowest in 1 of those cases. In one its lowest site was 1.6 eV (20%) higher.", "In 15 random cases on flat metals, two more layers with a finer k-mesh and more vacuum changed barriers by a mean of 0.01 eV (2% of their mean size) and at most 0.03 eV, and adsorption energies by a mean of 0.04 eV (1% or less of their mean size) and at most 0.14 eV. In 1 case the larger cell gave no barrier. In one more the two cells' lowest sites were unlike structures, 2.8 eV apart.", "In 11 random cases on flat metals, a wider cell changed barriers by a mean of 0.01 eV (3% of their mean size) and at most 0.07 eV, and adsorption energies by a mean of 0.04 eV (1% of their mean size) and at most 0.11 eV. In one more the two cells' lowest sites were unlike structures, 1.1 eV apart."], "meanings": "An adsorption energy is from the clean slab and the free atom, and is negative where the atom binds. A barrier for hopping is the highest saddle on the lowest route that was found from the adatom's lowest site to a copy of it, less that site's energy. A structure counts as rearranged, and not as a site, if an atom of the slab has left its place, or if the adatom lies over 2 Å below where it would touch the slab from above (by covalent radii).", "energies_eV": {"barrier for hopping, in the easiest direction": {"RPBE": 1.222, "r²SCAN+rVV10": 1.329}, "adsorption energy": {"RPBE": -7.806, "r²SCAN+rVV10": -7.802}}, "rates_per_second": {"about": "At 25, 100, 250 and 400 °C, for crossing one copy of that saddle from the site that its barrier counts from, by transition-state theory with no tunnelling or recrossing. The prefactors haven't been checked against measurements, and an error of 0.1 eV in a barrier changes a rate 49-fold at 25 °C and 5.6-fold at 400 °C.", "hopping, in the easiest direction": {"prefactor": "6.2e12, 7.8e12, 1.1e13, 1.4e13 (assumed to be kT/h, so these rates may be tenfold off or more)", "RPBE": "1.4e-8, 2.4e-4, 1.8e1, 1.0e4", "r²SCAN+rVV10": "2.1e-10, 8.7e-6, 1.7e0, 1.6e3"}}, "routes_in_RPBE": {"barrier for hopping, in the easiest direction": "Routes of this height span the whole plane. On the corrected potential one of them has 1 move, of 2.9 Å, and advances by (0.0, -2.9) Å. At its highest saddle it is mostly the surface's atoms that move."}, "sites_and_saddles_in_RPBE": {"lowest site": {"place": "a fourfold hollow", "nearest_neighbours_A": "4 Fe at 1.95, 1 Fe at 2.00", "height_over_the_clean_slab's_outermost_atom_A": 0.44, "most_displaced_atom_of_the_slab": "Fe, by 0.15 Å", "adatom's_Bader_charge_e": -1.16, "adatom's_Hirshfeld_moment_muB_along_the_top_layer's": -0.16, "change_in_the_work_function_eV": 0.1, "atoms_around_the_adatom_A": "C 0.00 0.00 0.00; Fe -1.35 1.35 -0.40; Fe -1.35 -1.35 -0.40; Fe 1.35 -1.35 -0.40; Fe 1.35 1.35 -0.40; Fe 0.00 0.00 -2.00; Fe -2.85 0.00 -1.86; Fe 0.00 -2.85 -1.86; Fe 0.00 2.85 -1.86; Fe 2.85 0.00 -1.86; Fe -1.44 -1.44 -3.36; Fe -1.44 1.44 -3.36; Fe 1.44 1.44 -3.36; Fe 1.44 -1.44 -3.36"}, "saddle of the hop": {"energy_over_the_lowest_site_eV": 1.222, "place": "a bridge", "nearest_neighbours_A": "2 Fe at 1.81, 2 Fe at 1.93", "height_over_the_clean_slab's_outermost_atom_A": 0.03, "most_displaced_atom_of_the_slab": "Fe, by 0.40 Å", "adatom's_Bader_charge_e": -1.02, "adatom's_Hirshfeld_moment_muB_along_the_top_layer's": -0.13, "change_in_the_work_function_eV": 0.06, "adatom's_rough_share_of_the_motion_along_the_path": 0.19, "atoms_around_the_adatom_A": "C 0.00 0.00 0.00; Fe 1.81 0.01 0.10; Fe -1.81 0.00 0.10; Fe 0.00 1.40 -1.34; Fe 0.00 -1.40 -1.34; Fe 1.48 2.86 -0.05; Fe -1.48 2.86 -0.05; Fe 1.48 -2.87 -0.05; Fe -1.48 -2.88 -0.05; Fe 1.43 0.00 -2.91; Fe -1.43 0.00 -2.91; Fe -2.90 1.43 -1.47; Fe 2.90 1.43 -1.47; Fe 2.90 -1.44 -1.47; Fe -2.90 -1.44 -1.47"}}, "in_the_other_searches": {"r²SCAN+rVV10": {"lowest site": {"place": "a fourfold hollow", "nearest_neighbours_A": "4 Fe at 1.97, 1 Fe at 2.00", "size_of_the_adatom's_moment_muB": 0.21}, "saddle of the easiest hop": {"place": "a bridge", "nearest_neighbours_A": "2 Fe at 1.83, 2 Fe at 1.89", "size_of_the_adatom's_moment_muB": 0.16}}}, "clean_surface": {"work_function_eV": {"RPBE": 3.71, "r²SCAN+rVV10": 3.82}, "top_layer's_d_band_centre_from_the_Fermi_level_eV": {"RPBE": {"Fe": -1.15}}, "largest_Hirshfeld_moment_of_an_atom_muB": {"RPBE": 3.12, "r²SCAN+rVV10": 3.29}}, "free_atom": {"moment_muB": {"RPBE": 2.0, "r²SCAN+rVV10": 2.0}}, "run_times": ["r²SCAN+rVV10 relaxation of a bulk metal in the DFT code (1 atoms): 10 s on 8 vCPUs (AMD EPYC).", "r²SCAN+rVV10 relaxation of a clean slab (96 atoms): 678 s on 16 vCPUs (AMD EPYC).", "RPBE relaxation of a bulk metal in the DFT code (1 atoms): 7 s on 8 vCPUs (AMD EPYC).", "RPBE relaxation of a clean slab, 2 runs (96 atoms): 72 to 321 s each on 16 vCPUs (AMD EPYC).", "search for sites and paths on the learned potential PET-OMat-S v1.0.0 (97 atoms): 82 s on 8 vCPUs (Intel Xeon).", "RPBE single points that steer the search in the DFT code, 2 runs (97 atoms): 15 to 17 s each on one H100.", "search for sites and paths on the learned potential PET-OMat-S v1.0.0, corrected to the DFT points so far, 5 runs (97 atoms): 58 to 206 s each on 8 vCPUs (AMD EPYC).", "RPBE points that settle a minimum, and its search for lower states, in the DFT code, 2 runs (97 atoms): 38 to 54 s each on one H100.", "RPBE points that settle a saddle, and its search for lower states, in the DFT code, 2 runs (97 atoms): 43 to 62 s each on one H100.", "RPBE single point of a clean slab, with the search for lower states, in the DFT code (96 atoms): 370 s on 16 vCPUs (AMD EPYC).", "RPBE states of a free atom in the DFT code (1 atoms): 84 s on 8 vCPUs (AMD EPYC 9755).", "r²SCAN+rVV10 single point of a clean slab, with the search for lower states, in the DFT code (96 atoms): 722 s on 16 vCPUs (AMD EPYC).", "r²SCAN+rVV10 states of a free atom in the DFT code (1 atoms): 70 s on 8 vCPUs (Intel Xeon).", "r²SCAN+rVV10 points that settle a minimum, and its search for lower states, in the DFT code (97 atoms): 57 s on one H100.", "r²SCAN+rVV10 points that settle a saddle, and its search for lower states, in the DFT code, 2 runs (97 atoms): 48 to 122 s each on one H100.", "r²SCAN+rVV10 single points that steer the search in the DFT code (97 atoms): 15 s on one H100."]}